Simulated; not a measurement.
{"formula": "C8H12N2O6", "space_group": "P2_1/c", "property": "relaxed structure and formation energy", "method": {"name": "r²SCAN+rVV10", "program": "dft", "known_error": "On molecular and organic crystals with hydrogen in our tests, none with a Hubbard U, it put 14 formation energies 0.1 eV per atom below their measured enthalpies, and made volumes 5% too small, on average. Its competing phases and elements may have used any of our builds. Put on one zero, their energies agreed within 0.13 meV per atom in nine of ten, but about one magnetic run in fifty ended in another state."}, "notes": ["The hull is built from a list of measured and predicted phases of these elements, in the same method. Most of those were relaxed by a learned potential and then loosely by DFT, which in a few left the potential's cell as it was.", "The formation energy leaves out zero-point energy, which matters with so much hydrogen, and in our tests those of compounds rich in N–H bonds lay 0.06 to 0.19 eV per atom below their measured enthalpies.", "The cohesive energy is relative to free atoms, and not to free molecules.", "An organic compound can lie far above the hull and still keep, since its bonds change only over high barriers.", "The groups are judged by their atoms' distances, and leave out bonds to metals.", "A label such as C1 counts that element's sites, in the structure's order.", "The formation energy is relative to graphite, H₂ molecules, O₂ molecules and N₂ molecules.", "Our list of phases has no other structure of this formula, so none was compared.", "In a crystal of molecules, the gap in r²SCAN+rVV10 was typically 35 to 45% narrower than by G₀W₀ in our tests."], "values": {"formation_energy_eV_per_atom": -0.518, "energy_above_hull_meV_per_atom": 201, "cohesive_energy_eV_per_atom": 4.67, "band_gap_eV": 3.8, "gap_is_direct": true, "least_direct_gap_eV": 3.8, "density_g_per_cm3": 1.53, "volume_Å3_per_atom": 8.99, "magnetic_order": "none", "covalent_groups_of_non_metals_per_formula_unit": {"C8H12N2O6": 1}, "dimensions_of_bonding": 0, "is_polar": false, "nearest_neighbours_Å": {"H–N": 1.02, "C–H": 1.09, "C–O": 1.21}, "neighbours": {"C1": "3 H at 1.09 Å and 1 O at 1.45 Å", "C2": "2 O at 1.21 and 1.33 Å (124° apart) and 1 C at 1.51 Å", "C3": "2 H at 1.09 Å (108° apart), 1 N at 1.43 Å and 1 C at 1.51 Å (N–C–C 112°)", "C4": "1 O at 1.23 Å, 1 N at 1.33 Å (O–C–N 126°) and 1 C at 1.54 Å", "H1, H2, H3, H4 and H5": "1 C at 1.09 Å", "H6": "1 N at 1.02 Å, facing 1 O at 1.92 Å (N–H···O 142°)", "O1": "2 C at 1.33 and 1.45 Å (115° apart)", "O2 and O3": "1 C at 1.21 to 1.23 Å", "N": "1 H at 1.02 Å and 2 C at 1.33 and 1.43 Å (C–N–C 122°)"}, "lowest_mixture_of_other_formulas": [{"formula": "(NH4)4(CO3)(HCO3)2·H2O", "space_group": "Fmm2", "share_of_atoms": 0.661, "formation_energy_eV_per_atom": -0.915, "structure_is_from": "the Materials Project"}, {"formula": "C", "share_of_atoms": 0.232}, {"formula": "H2O", "space_group": "R-3", "share_of_atoms": 0.107, "formation_energy_eV_per_atom": -1.067, "structure_is_from": "the Materials Project"}], "energy_above_that_mixture_meV_per_atom": 201}, "structure": {"cell": {"a": 10.224, "b": 4.522, "c": 13.033, "beta": 123.37}, "sites": [["C", "4e", 0.0721, 0.0656, 0.177], ["C", "4e", 0.2592, 0.1811, 0.133], ["C", "4e", 0.3, 0.1251, 0.5597], ["C", "4e", 0.4203, 0.049, 0.9868], ["H", "4e", 0.05, 0.6188, 0.3612], ["H", "4e", 0.087, 0.6689, 0.667], ["H", "4e", 0.146, 0.1276, 0.2735], ["H", "4e", 0.1985, 0.1053, 0.4657], ["H", "4e", 0.3272, 0.5943, 0.1015], ["H", "4e", 0.458, 0.6779, 0.8674], ["O", "4e", 0.1173, 0.2613, 0.6077], ["O", "4e", 0.297, 0.563, 0.4039], ["O", "4e", 0.3471, -0.0028, 0.2067], ["N", "4e", 0.4329, 0.2642, 0.0618]], "relaxed_in": "r²SCAN+rVV10", "before_relaxation": {"source": "a measured one from the Crystallography Open Database", "space_group": "P2_1/c", "cell": {"a": 10.412, "b": 4.757, "c": 12.998, "beta": 121.39}, "sites": [["C", "4e", 0.0709, 0.0991, 0.1727], ["C", "4e", 0.2653, 0.1869, 0.1374], ["C", "4e", 0.3181, 0.1315, 0.5717], ["C", "4e", 0.4254, 0.0518, 0.9927], ["H", "4e", 0.0327, 0.6483, 0.3601], ["H", "4e", 0.0785, 0.5984, 0.6616], ["H", "4e", 0.1274, 0.1425, 0.2572], ["H", "4e", 0.2354, 0.1034, 0.4896], ["H", "4e", 0.3472, 0.5511, 0.1105], ["H", "4e", 0.4795, 0.685, 0.8905], ["O", "4e", 0.1305, 0.2428, 0.6118], ["O", "4e", 0.3052, 0.547, 0.4146], ["O", "4e", 0.3389, 0.0045, 0.2046], ["N", "4e", 0.442, 0.2489, 0.0695]]}}, "measured": ["Measured at an unlisted temperature: a = 10.412 Å, b = 4.757 Å, c = 12.998 Å and β = 121.39° (Armelin et al., Acta Crystallographica C, 2001; COD 2012144). The relaxed volume is 8.4% smaller. In the measured cell, the relaxed fractional coordinates put every atom but H within 0.18 Å of its measured place, and every H within 0.35 Å. A measured place of H is often rough, above all where it was found with X-rays, which hardly see H and put it too near the atom that it is bonded to."], "notes_on_the_results": {"notes": ["DFT reaches this structure both by itself and after a learned potential has taken the relaxation's first steps. No distortion of lower symmetry was looked for, except any that an order of spins or orbitals brings, so the crystal may be unstable against one.", "Its volume ends 8% smaller than in the measured structure from which it began. The calculation leaves out thermal and zero-point expansion.", "The strongest bonds, judged by their lengths, form separate C₈H₁₂O₆N₂ groups, and the shortest contact between those is H–O at 1.92 Å. Between atoms other than H it is O–N at 2.79 Å.", "No moments survive from a start with parallel spins.", "The band gap is direct, at a point near k = (0.25, 0, −0.25). The valence bands are as high at the zone-boundary point k = (0.5, 0, 0), to within 0.01 eV. The conduction bands are as low at Γ, to within 0.01 eV. Here k is in the reciprocal axes of the conventional cell."]}, "run_times": {"relaxation_and_ground_state": ["The learned potential PET-MAD, first guess at the structure, which DFT may not use (56 atoms): 49 s on 4 vCPUs (AMD EPYC).", "r²SCAN+rVV10 single point, 2 runs (56 atoms, 18 k-points, spin-polarised): 9 to 11 s each on 16 vCPUs (AMD EPYC).", "r²SCAN+rVV10 relaxation, 4 runs (56 atoms): from 14 s (16 k-points, 7 steps) to 36 s (12 k-points, 13 steps) on 16 vCPUs, summing to 1.7 min.", "r²SCAN+rVV10 single point with band energies, 2 runs (56 atoms, 24 k-points): 8 s (bands at 13 k-points) and 16 s (bands at 74 k-points) on 16 vCPUs (AMD EPYC).", "Together these used 42 vCPU-minutes."]}}